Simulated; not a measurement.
{"formula": "NiP2TeO8", "space_group": "P2_1/m", "property": "refractive index and optical absorption", "method": {"name": "r²SCAN+U by independent particles, moved to HSE06's gap, without excitons, local fields, phonons or spin–orbit coupling", "program": "dft", "known_error": "We have no test on magnets, and in our tests on 54 other crystals with direct gaps over 1.2 eV, it missed the refractive index measured below the gap by 3% on average."}, "notes": ["In a magnet one shift for all transitions is crude, and those within an ion's own shell, which colour many such crystals, are missing. If p, d or f levels of Te form a band edge, spin–orbit coupling mixes them, which can brighten a weak or forbidden transition, though not one that parity forbids.", "The onsets share the error of HSE06's gap. In our tests on 44 magnetic insulators of 3d metals, HSE06 missed the measured gap, mostly an edge of absorption, by 0.7 eV on average, and was usually too wide.", "The remaining notes are on the crystal's structure and ground state.", "In our tests on oxides of divalent Mn or Ni, the gap in r²SCAN with a U was mostly too narrow, by up to 1.8 eV.", "r²SCAN+U can choose the wrong magnetic order, or give one to a crystal that really has none."], "caution": "The crystal's structure or ground state is in some doubt; see the notes after the results.", "values": {"refractive_index_at_long_wavelengths": 1.85, "electronic_permittivity": 3.44, "refractive_index_at_589_nm": 1.89, "refractive_index_at_589_nm_by_polarisation": {"at 37° from c": 1.82, "along b": 1.91, "at 47° from a": 1.94}, "birefringence_at_long_wavelengths": 0.112, "birefringence_at_589_nm": 0.124, "abbe_number": 37, "onset_of_direct_absorption_at_1_per_μm_eV": 5.03, "onset_above_band_gap_eV": 0.05, "onset_of_direct_absorption_at_10_per_μm_eV": 5.58, "direct_absorption_at_589_nm_per_μm": 0, "efficiency_of_an_ideal_solar_cell_0.5_μm_thick_by_direct_absorption_percent": 0.0}, "structure": {"cell": {"a": 4.78, "b": 6.36, "c": 9.7, "beta": 99.82}, "sites": [["Ni", "2e", 0.155, 0.25, 0.2175], ["P", "2e", 0.7419, 0.25, 0.4068], ["P", "2e", 0.8329, 0.25, 0.8921], ["Te", "2e", 0.2864, 0.25, 0.6808], ["O", "2e", 0.1446, 0.25, 0.8519], ["O", "2e", 0.4232, 0.25, 0.3981], ["O", "2e", 0.8715, 0.25, 0.5628], ["O", "2e", 0.8782, 0.25, 0.0478], ["O", "4f", 0.1449, 0.5661, 0.6731], ["O", "4f", 0.3308, 0.5575, 0.1779]], "relaxed_in": "r²SCAN+U (U = 2.4 eV on Ni)", "starting_structure": "a calculated one from the Materials Project"}, "ground_state": {"method": "r²SCAN+U", "program": "dft", "energy_above_hull_meV_per_atom": 48, "magnetic_order": "antiferromagnetic"}, "notes_on_the_results": {"notes": ["Every transition is moved up by 1.16 eV, which makes the least direct gap 5.03 eV, as in HSE06. The band gap in HSE06 is 4.98 eV, and without phonons nothing is absorbed between the two.", "The transition across r²SCAN+U's least direct gap is weak: its Kane energy 2|p|²/m is 0.11 eV, as a mean over polarisations. That is summed over the 2 transitions within about 0.03 eV of the lowest. The first transition at that point whose mean Kane energy is 1 eV or more lies 1.34 eV higher.", "The polarisations' onsets lie close together: their spread, from where one reaches 1 per μm to where all do, is 0.02 eV.", "Up to 12 eV, the mean ε₂, smoothed by 0.1 eV, has a peak of 4.8 at 6.6 eV.", "The remaining notes are on the crystal's structure and ground state.", "The crystal's relaxation moved far from the starting structure."]}, "run_times": {"this_property": ["HSE06 single point with band energies (48 atoms, 12 k-points, bands at 10 k-points, spin-polarised): 1.9 min on 32 vCPUs (AMD EPYC).", "r²SCAN+U single point with independent-particle optics (48 atoms, 72 k-points, 335 bands, k·p interpolation between the k-points, spin-polarised): 5.1 min on 16 vCPUs (AMD EPYC).", "r²SCAN+U single point with independent-particle optics (48 atoms, 72 k-points, 1 k-point for the optics, 98 empty bands, spin-polarised): 4.2 min on 16 vCPUs (AMD EPYC).", "Together these used 3.5 vCPU-hours."]}}